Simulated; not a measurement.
{"formula": "Ba2Pu3O8", "space_group": "C2/m", "property": "refractive index and optical absorption", "method": {"name": "r²SCAN by independent particles, moved to HSE06's gap, without excitons, local fields, phonons or spin–orbit coupling", "program": "dft", "known_error": "We have no test on magnets, and in our tests on 54 other crystals with direct gaps over 1.2 eV, it missed the refractive index measured below the gap by 3% on average."}, "notes": ["Spin–orbit coupling, which is left out, splits a partly filled f shell, and may change the gap and this spectrum markedly.", "The onsets share the error of HSE06's gap. We have no test on such magnets, and in our tests on four magnetic dioxides of actinides HSE06 missed the measured gap by 0.3 eV on average.", "The remaining notes are on the crystal's structure and ground state.", "A partly filled 5f shell has several states in r²SCAN, and a calculation can end in one that is up to 0.1 eV per atom above the lowest, with another gap and another ranking of the magnetic orders.", "r²SCAN puts the filled 5f levels of plutonium too high and the empty ones too low, so the real gap may be much wider than r²SCAN's, as it was by 1.5 to 2 eV in our tests of three dioxides.", "r²SCAN can choose the wrong magnetic order, or give one to a crystal that really has none."], "caution": "Some of these results are doubtful; see the notes after them.", "values": {"refractive_index_at_long_wavelengths": 2.02, "electronic_permittivity": 4.06, "refractive_index_at_589_nm": 2.13, "refractive_index_at_589_nm_by_polarisation": {"perpendicular to the bc plane": 1.88, "along c": 2.24, "along b": 2.24}, "birefringence_at_long_wavelengths": 0.261, "birefringence_at_589_nm": 0.368, "abbe_number": null, "onset_of_direct_absorption_at_1_per_μm_eV": 2.66, "onset_above_band_gap_eV": 0.04, "onset_of_direct_absorption_at_10_per_μm_eV": 2.99, "direct_absorption_at_589_nm_per_μm": 0, "efficiency_of_an_ideal_solar_cell_0.5_μm_thick_by_direct_absorption_percent": 9.2}, "structure": {"cell": {"a": 12.484, "b": 7.114, "c": 5.95, "beta": 111.73}, "sites": [["Ba", "4i", 0.2872, 0, 0.8454], ["Pu", "2a", 0, 0, 0], ["Pu", "4h", 0, 0.258, 0.5], ["O", "4i", 0.0918, 0, 0.4106], ["O", "4i", 0.4007, 0, 0.5457], ["O", "8j", 0.1031, 0.2114, 0.8912]], "relaxed_in": "r²SCAN", "starting_structure": "a calculated one from the Alexandria database"}, "ground_state": {"method": "r²SCAN", "program": "dft", "energy_above_hull_meV_per_atom": 92, "magnetic_order": "ferromagnetic", "kind_of_order_is_decided_in_this_method": false}, "notes_on_the_results": {"notes": ["Every transition is moved up by 1.85 eV, which makes the least direct gap 2.62 eV, as in HSE06. That is also its band gap.", "The transition across r²SCAN's least direct gap, at Γ, is weak: its Kane energy 2|p|²/m is 0.02 eV, as a mean over polarisations. That is summed over the 2 transitions within about 0.03 eV of the lowest. No transition at that point up to 3.0 eV higher has a mean Kane energy of 1 eV.", "Some polarisation reaches 1 per μm at 2.64 eV, and at 3.23 eV all of them do, a spread of 0.60 eV. The first polarisation lies at 8° from c and the last perpendicular to the bc plane, 83° apart.", "Up to 10 eV, the mean ε₂, smoothed by 0.1 eV, has peaks of 2.6 at 3.1 eV, 3.8 at 7.5 eV, 3.9 at 8.4 eV and 3.4 at 9.2 eV.", "The mean index rises by 0.1550 from 656 to 486 nm, for an Abbe number of 7.3, which doesn't count, since the crystal absorbs at or near those wavelengths.", "Sunlight (AM1.5G) offers 4.9 mA/cm² above the band gap of 2.62 eV, of which a film 500 nm thick on a mirror, with no reflection at its front, absorbs 4.3. With only the radiative loss of a perfect absorber with that gap, a film's efficiency would be 9.2%. That is as uncertain as the absorption near the edge.", "The shift exceeds the gap that it corrects, so the strength of the absorption near the edge is uncertain. Where that absorption is strong, the index is uncertain too, even at long wavelengths. In a magnet one shift for all transitions is crude, and those within an ion's own shell, which colour many such crystals, are missing. With Pu, spin–orbit coupling could lower the edge by anything from almost nothing to about 1.2 eV, and no value from this spectrum is corrected for that. If p, d or f levels of Pu form a band edge, spin–orbit coupling mixes them, which can brighten a weak or forbidden transition, though not one that parity forbids, and can shrink the spread between polarisations. r²SCAN misplaces the f levels of Pu, so the transitions from or to them are unreliable.", "The remaining notes are on the crystal's structure and ground state.", "The ground state's moments on plutonium are the spins alone, without the orbital moments that spin–orbit coupling brings. The real moments on plutonium, and their order, may be quite different, or they may vanish.", "The magnetic order is undecided, since the lowest states are too close to rank with confidence."]}, "run_times": {"this_property": ["HSE06 single point with band energies, 2 runs (13 atoms, 30 k-points, bands at 7 k-points, spin-polarised): 6.0 to 7.1 min each on 16 vCPUs (Intel Xeon).", "PBEsol+U single point, 2 runs (13 atoms, 12 k-points, spin-polarised): 18 to 27 s each on 4 vCPUs (Intel Xeon).", "PBEsol+U search for the lowest filling of the orbitals (13 atoms, 12 k-points, spin-polarised, light settings): 1.7 min on 4 vCPUs (Intel Xeon).", "r²SCAN single point with independent-particle optics, 2 runs (13 atoms, 180 k-points, spin-polarised): 51 s (1 k-point for the optics, 65 empty bands) and 21 min (95 empty bands, k·p interpolation between the k-points) on 16 vCPUs (Intel Xeon).", "Together these used 9.4 vCPU-hours."]}}